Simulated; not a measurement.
{"formula": "Ni3P", "space_group": "I-4", "property": "lattice thermal conductivity", "of": {"temperature_K": 600}, "method": {"name": "the phonons' Boltzmann equation with three-phonon, four-phonon and isotope scattering but none by electrons, and wave-like tunnelling between branches, on forces from r²SCAN", "program": "The DFT code, phono3py 4.13 and FourPhonon 1.3, with our own scripts for the force constants", "known_error": "In our test on six metals, against the lattice's part in published calculations that have the electrons' scattering, three came within 15% and three were about 2 to 4 times too high, and four carbides and nitrides that we checked for their high values were 4 to 9 times too high."}, "notes": ["The conductivity is a mean over directions, for the perfect lattice as it is at 0 K, whether or not that survives to this temperature.", "The force constants were fitted to the forces in 86 randomly displaced supercells, without the long-range forces of Born charges, which need a gap.", "In r²SCAN the crystal has no gap, or one of under 0.1 eV. Heat that electrons carry, which is most of a good metal's, is left out, and so is their scattering of phonons. In our test, InAs, InSb and black phosphorus, whose calculated gaps are under 0.1 eV, came within 13% of their measured conductivities. Cu, TiC and θ-TaN came within 15% of the lattice's part in published calculations that have that scattering, but W was 4 times as high. Al was about 2 to 3.5 times as high as published even without it. TiN, HfN, TaC and NbC, which were checked for their high values, were 4 to 9 times as high as published lattice parts.", "The strongest bonds set the cubic forces' share, which says little of a loosely held atom.", "The carriers' medians are weighted by the heat that each mode carries, and that of the free path needn't be the product of the other two. These medians follow whichever modes still carry the heat, so more scattering can raise them.", "Branches are counted from the lowest at each wavevector.", "The phonons' mesh has 450 wavevectors, and a listed mode's share of the heat is that of all its equivalent wavevectors together. The modes nearest Γ also stand for the longer waves that the mesh misses, so their shares, and those of the lowest frequencies, depend on the mesh.", "Tunnelling between branches is in the conductivity, and is left out of the shares of the heat and of the medians. Tunnelling isn't calculated again for any figure in grains, with one isotope or without four-phonon scattering.", "The grains' walls are taken to scatter every phonon.", "The heat capacity and the diffusivity too are the vibrations' alone.", "The supercells' electrons are smeared by 0.2 eV, which weakens any anomaly that comes from the Fermi surface.", "Wavevectors q are in the reciprocal axes of the conventional cell."], "caution": "Some of these results are doubtful; see the notes after them.", "values": {"conductivity_W_per_m_K": 1.6, "conductivity_by_axis_W_per_m_K": {"a": 1.7, "b": 1.7, "c": 1.6}, "isotopically_pure_conductivity_W_per_m_K": 1.7, "conductivity_in_100_nm_grains_W_per_m_K": 1.5, "lattice_thermal_diffusivity_mm2_per_s": 0.44, "isochoric_heat_capacity_MJ_per_m3_K": 3.78, "heat_carriers": {"median_free_path_nm": 10, "median_speed_km_per_s": 2.6, "median_lifetime_ps": 3.0, "percent_of_heat_capacity_that_carries_half_the_heat": 0.43}, "frequency_below_which_heat_is_carried_cm-1": {"50%": 63, "90%": 124}, "percent_of_heat_by_frequency_cm-1": {"0 to 40": 20, "40 to 60": 28, "60 to 80": 22, "80 to 100": 13, "100 to 120": 5, "120 to 140": 3, "140 to 160": 2, "160 to 180": 1, "over 180": 4}, "percent_of_heat_by_branch": {"1": 24, "2": 25, "3": 33, "4": 4, "5": 3, "6": 1, "7 to 48": 11}, "modes_that_carry_the_most_heat": [{"branch": 3, "at": "q = (1/5, 0, 0)", "equivalent_wavevectors": 4, "frequency_cm-1": 44, "speed_km_per_s": 5.7, "lifetime_ps": 9.8, "percent_of_heat": 10.1}, {"branch": 3, "at": "q = (1/5, 0, 1/9)", "equivalent_wavevectors": 8, "frequency_cm-1": 67, "speed_km_per_s": 5.4, "lifetime_ps": 3.9, "percent_of_heat": 6.8}, {"branch": 3, "at": "q = (1/5, 1/5, 1/9)", "equivalent_wavevectors": 8, "frequency_cm-1": 81, "speed_km_per_s": 4.8, "lifetime_ps": 3.0, "percent_of_heat": 3.6}, {"branch": 3, "at": "q = (0, 0, 1/9)", "equivalent_wavevectors": 2, "frequency_cm-1": 51, "speed_km_per_s": 5.7, "lifetime_ps": 5.8, "percent_of_heat": 3.5}, {"branch": 1, "at": "q = (1/5, 0, 0)", "equivalent_wavevectors": 4, "frequency_cm-1": 22, "speed_km_per_s": 2.9, "lifetime_ps": 13, "percent_of_heat": 3.5}, {"branch": 3, "at": "q = (1/5, 1/5, 0)", "equivalent_wavevectors": 4, "frequency_cm-1": 65, "speed_km_per_s": 5.7, "lifetime_ps": 3.8, "percent_of_heat": 3.5}, {"branch": 2, "at": "q = (1/5, 0, 1/9)", "equivalent_wavevectors": 8, "frequency_cm-1": 34, "speed_km_per_s": 2.9, "lifetime_ps": 5.2, "percent_of_heat": 2.6}, {"branch": 2, "at": "q = (1/5, 0, 0)", "equivalent_wavevectors": 4, "frequency_cm-1": 24, "speed_km_per_s": 3.1, "lifetime_ps": 8.0, "percent_of_heat": 2.5}], "heat_capacity_weighted_anharmonic_linewidth_percent_of_frequency": 5.0, "cubic_forces_at_classical_thermal_displacements_percent_of_harmonic": 28, "four_phonon_percent_of_heat_carrying_phonons_scattering": 12, "tunnelling_percent_of_conductivity": 29}, "structure": {"cell": {"a": 8.866, "c": 4.328}, "sites": [["Ni", "8g", 0.0327, 0.1344, 0.2264], ["Ni", "8g", 0.0768, 0.6118, 0.0084], ["Ni", "8g", 0.1675, 0.7204, 0.4953], ["P", "8g", 0.0487, 0.2149, 0.7309]], "relaxed_in": "r²SCAN", "starting_structure": "a measured one from the Crystallography Open Database"}, "ground_state": {"method": "r²SCAN", "program": "dft", "energy_above_hull_meV_per_atom": 0, "magnetic_order": "none"}, "notes_on_the_results": {"notes": ["The conductivity would be 10% higher without four-phonon scattering, and unchanged in the relaxation-time approximation.", "Our own correction for the longest sound waves, which phono3py's mesh samples poorly, gives 13% of the conductivity.", "At 600 K its phonons are strongly damped. Heat then also shifts their frequencies, which is left out, and can change the value by a third or more.", "A separate calculation of its harmonic spectrum, by frozen waves, found no imaginary mode at its own wavevectors."]}, "run_times": {"this_property": ["Drawing of randomly displaced supercells: 2 s on 4 vCPUs (AMD EPYC).", "r²SCAN single point, 90 runs: from 25 s (48 atoms, 3×3×3 k-mesh) to 2.9 min (80 atoms, 4×4×4 k-mesh) on 16 vCPUs (AMD EPYC), summing to 89 min.", "phono3py and FourPhonon, phonon Boltzmann transport with three-phonon scattering and randomly sampled four-phonon processes, after a fit of force constants to given forces (16 atoms, 450 three-phonon q-points): 4.5 min on 16 vCPUs (AMD EPYC).", "Together these used 25 vCPU-hours."]}}